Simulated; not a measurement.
{"formula": "Ca6GeO8", "space_group": "Fm-3m", "property": "surface energy and band edges", "of": {"face": "(1 0 0)", "terminations": ["O, with Ca4O2 at 0.38 Å beneath it as cut", "Ca2GeO4, with O at 1.97 Å beneath it as cut"]}, "method": {"name": "r²SCAN on a slab, with HSE06 for the band edges that are marked so", "program": "dft", "known_error": "In our tests on ten faces, ionisation energies were on average 0.4 eV off in HSE06 and 0.8 in r²SCAN, and up to 1.1 and 1.7 too low (MgO), and seven faces' affinities 0.3 and 0.4 eV off on average, and up to 0.9 and 1.2; the surface energy is untested."}, "notes": ["The band edges are the crystal's own, and leave out the face's states in the gap, which either side may hold.", "The cut breaks 13.6 Ca–O (2.35 to 2.38 Å) and 2.3 Ge–O (1.97 Å) bonds per nm², for the two new faces together.", "The slab's two sides differ, so its energy and stress are their means, and any pair of numbers is in the order of the terminations.", "The slab is bare and stoichiometric. A learned potential (PET-OMat) chose its cut and starting positions, from which r²SCAN relaxed it, with its middle held. A reconstruction may have been missed.", "The remaining notes are on the crystal's structure and ground state.", "The gap in r²SCAN is typically 20 to 30% too narrow, by our tests."], "values": {"mean_surface_energy_J_per_m2": 0.68, "ionisation_energy_eV": [4.53, 4.98], "electron_affinity_eV": [1.3, 1.75], "ionisation_energy_hse06_eV": [5.24, 5.71], "electron_affinity_hse06_eV": [0.88, 1.34], "filled_surface_states_above_valence_top_eV": 0.42, "mean_tensile_surface_stress_averaged_over_directions_N_per_m": 1.5, "outer_atoms_move_out_from_slab_middle_A": [{"O": -0.25}, {"Ca": 0.1, "Ge": -0.32, "O": -0.06}]}, "structure": {"cell": {"a": 9.4}, "sites": [["Ca", "24d", 0, 0.25, 0.25], ["Ge", "4a", 0, 0, 0], ["O", "8c", 0.25, 0.25, 0.25], ["O", "24e", 0.2092, 0, 0]], "relaxed_in": "r²SCAN", "starting_structure": "a calculated one from the Alexandria database", "slab": {"atoms": 75, "thickness_A": 23.5, "surface_cell": {"a": 6.65, "b": 6.65, "gamma": 90.0}}}, "ground_state": {"method": "r²SCAN", "program": "dft", "energy_above_hull_meV_per_atom": 71, "magnetic_order": "none"}, "run_times": {"this_property": ["The learned potential PET-OMat, first guess at the structure, which DFT may not use (15 atoms): 7 s on 4 vCPUs (AMD EPYC).", "The learned potential PET-OMat, screening and relaxations of candidate slabs (at most 128 atoms, 7 faces): 2.0 min on 16 vCPUs (Intel Xeon).", "r²SCAN single point, 2 runs (75 atoms, 16 k-points, cell with vacuum): 32 to 34 s each on 16 vCPUs (AMD EPYC).", "r²SCAN single point, 3 runs: from 14 s (15 atoms, 96 k-points) to 52 s (45 atoms, 16 k-points, cell with vacuum) on 4 vCPUs (AMD EPYC), summing to 90 s.", "r²SCAN relaxation in a fixed cell, 2 runs (9 k-points, cell with vacuum, 5 steps): 19 s (45 atoms) and 37 s (75 atoms) on 16 vCPUs (AMD EPYC).", "r²SCAN single point with band energies (75 atoms, 16 k-points, bands at 10 k-points, cell with vacuum): 39 s on 16 vCPUs (AMD EPYC).", "r²SCAN single point with band energies, 2 runs (15 atoms, bands at 1 k-point): 5 s (3×3×3 k-mesh) and 6 s (4×4×4 k-mesh) on 4 vCPUs (AMD EPYC).", "HSE06 single point with band energies (15 atoms, 3×3×3 k-mesh, bands at 1 k-point): 15 s on 16 vCPUs (AMD EPYC).", "HSE06 single point (45 atoms, 4 k-points, cell with vacuum): 31 s on 16 vCPUs (AMD EPYC).", "Together these used 95 vCPU-minutes."]}}